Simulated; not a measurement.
{"formula": "Na2BO2(OH)", "space_group": "Pnma", "property": "electric field gradients and quadrupole couplings", "method": {"name": "r²SCAN", "program": "dft", "known_error": "In our tests on 74 crystals, 83 quadrupole couplings of various elements lay typically 10% from the measured ones, and within 25% four times in five, though small ones can be far off."}, "notes": ["The gradients are for atoms at rest. Vzz is the tensor's principal value of largest size. A coupling is the size of eQVzz/h, for the isotope's tabulated quadrupole moment Q (Stone, IAEA, INDC(NDS)-0833, 2021). A site's number counts its element's sites in the structure's order.", "Our tests had no ²H. Where water or a CH₃, NH₃ or NH₄ group turns, a measured coupling is an average, and can be far smaller.", "The remaining notes are on the crystal's structure and ground state.", "The gap in r²SCAN is typically 20 to 30% too narrow, by our tests."], "caution": "Some of these results are doubtful; see the notes after them.", "values": {"sites": {"Na1": {"Vzz_1e21_V_per_m2": 0.97, "asymmetry": 0.38, "isotope": "23Na", "quadrupole_coupling_size_MHz": 2.43, "highest_NQR_line_MHz": 1.25}, "Na2": {"Vzz_1e21_V_per_m2": -0.67, "asymmetry": 0.3, "isotope": "23Na", "quadrupole_coupling_size_MHz": 1.69, "highest_NQR_line_MHz": 0.857}, "H": {"Vzz_1e21_V_per_m2": 1.82, "asymmetry": 0.09, "isotope": "2H", "quadrupole_coupling_size_MHz": 0.126, "highest_NQR_line_MHz": 0.097}, "B": {"Vzz_1e21_V_per_m2": 2.59, "asymmetry": 0.53, "Vzz_axis": "along b", "isotope": "11B", "quadrupole_coupling_size_MHz": 2.55, "highest_NQR_line_MHz": 1.33}, "O1": {"Vzz_1e21_V_per_m2": -6.39, "asymmetry": 0.54, "isotope": "17O", "quadrupole_coupling_size_MHz": 3.96, "highest_NQR_line_MHz": 1.13}, "O2": {"Vzz_1e21_V_per_m2": 4.35, "asymmetry": 0.96, "isotope": "17O", "quadrupole_coupling_size_MHz": 2.69, "highest_NQR_line_MHz": 0.716}, "O3": {"Vzz_1e21_V_per_m2": 7.89, "asymmetry": 0.52, "isotope": "17O", "quadrupole_coupling_size_MHz": 4.89, "highest_NQR_line_MHz": 1.4}}}, "structure": {"cell": {"a": 8.583, "b": 3.459, "c": 9.826}, "sites": [["Na", "4c", 0.0704, 0.25, 0.1038], ["Na", "4c", 0.1732, 0.25, 0.4457], ["H", "4c", 0.4018, 0.25, 0.7713], ["B", "4c", 0.1366, 0.25, 0.7403], ["O", "4c", 0.1286, 0.25, 0.8782], ["O", "4c", 0.2698, 0.25, 0.6664], ["O", "4c", 0.4943, 0.25, 0.8373]], "relaxed_in": "r²SCAN", "starting_structure": "a measured one from the Crystallography Open Database"}, "ground_state": {"method": "r²SCAN", "program": "dft", "energy_above_hull_meV_per_atom": 0, "magnetic_order": "none"}, "notes_on_the_results": {"notes": ["By Löwdin's projections, B's p orbital along the axis of Vzz holds 0.59 electrons, and the two across it 0.64 each on average. These counts move charge from anions to cations, so they compare only between sites with like neighbours, and to about 0.03 electron. In our tests an imbalance of under 0.2 electron followed the gradient poorly.", "Where the asymmetry is near 1, Vzz's sign and axis say little."]}, "run_times": {"this_property": ["r²SCAN single point with electric field gradients (28 atoms, 144 k-points): 7 s on 16 vCPUs (AMD EPYC).", "r²SCAN single point (28 atoms, 144 k-points): 10 s on 16 vCPUs (AMD EPYC).", "Together these used 4.5 vCPU-minutes."]}}